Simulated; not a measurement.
{"formula": "YScPd2", "space_group": "P4/mmm", "property": "electric field gradients and quadrupole couplings", "method": {"name": "r²SCAN", "program": "our DFT code", "known_error": "In our tests on 74 crystals, 83 quadrupole couplings of various elements lay typically 10% from the measured ones, and within 25% four times in five, though small ones can be far off."}, "notes": ["The gradients are for atoms at rest. Vzz is the tensor's principal value of largest size. A coupling is the size of eQVzz/h, for the isotope's tabulated quadrupole moment Q (Stone, IAEA, INDC(NDS)-0833, 2021).", "The gradient at Pd is what is left of large parts that cancel. In our repeats of gradients over 0.3 × 10²¹ V/m² that passed our other checks, our DFT code's and VASP's sizes differed by over a quarter at 3 of 36 sites of Pd and 12 of 55 of Pt."], "caution": "Some of these results are doubtful; see the notes after them.", "structure": {"cell": {"a": 4.804, "c": 3.41}, "sites": [["Y", "1a", 0, 0, 0], ["Sc", "1c", 0.5, 0.5, 0], ["Pd", "2e", 0, 0.5, 0.5]], "relaxed_in": "r²SCAN", "starting_structure": "a calculated one from the Alexandria database"}, "values": {"sites": {"Y": {"Vzz_1e21_V_per_m2": 1.94, "asymmetry": 0.0}, "Sc": {"Vzz_1e21_V_per_m2": -0.65, "asymmetry": 0.0, "Vzz_axis": "along c", "isotope": "45Sc", "quadrupole_coupling_size_MHz": 3.45, "highest_NQR_line_MHz": 0.74}, "Pd": {"Vzz_1e21_V_per_m2": -3.56, "asymmetry": 0.95, "isotope": "105Pd", "quadrupole_coupling_size_MHz": 56.9, "highest_NQR_line_MHz": 15.2}}}, "ground_state": {"method": "r²SCAN", "program": "our DFT code", "energy_above_hull_meV_per_atom": 48, "magnetic_order": "none"}, "notes_on_the_results": {"notes": ["At Y and Pd, a coarser mesh of k-points may change the gradient by up to a quarter, or by 0.04 × 10²¹ V/m² where it is small.", "Where the asymmetry is near 1, Vzz's sign and axis say little."]}, "run_times": {"this_property": ["Our DFT code, r²SCAN single point with electric field gradients (4 atoms, 12,716 k-points): 19 s on 16 vCPUs (Intel Xeon).", "Our DFT code, r²SCAN single point with electric field gradients (4 atoms, 4,896 k-points): 17 s on 4 vCPUs (AMD EPYC).", "Together these used 6.2 vCPU-minutes."]}}